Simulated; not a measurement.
{"formula": "BaBeSiO4", "space_group": "Cm", "property": "Seebeck coefficient against doping and temperature", "of": {"carriers": "electrons"}, "method": {"name": "Boltzmann equation at a constant relaxation time, on HSE06's bands with spin–orbit coupling, as our own script fitted them to its levels and r²SCAN's", "program": "The DFT code and BoltzTraP2 26.3.1", "known_error": "In our only tests with gaps over 1 eV in r²SCAN, on three oxides and TiCoSb, whose gaps reach 2.2 eV, it fell short of all 14 measured coefficients, typically by a third."}, "notes": ["BoltzTraP2 interpolated the bands from 293 k-points that symmetry leaves distinct, and misses further points near the edges by about 1 meV.", "Each mass is that of one parabolic band with as many electrons and the same conductivity or Seebeck coefficient.", "The values without an axis are for grains of all orientations side by side. In so low a symmetry the axes are the conductivity's principal ones, which are found anew at each doping and temperature.", "While one sign of carrier conducts, the coefficient depends on how the relaxation time changes with energy, and not on its length. The second set of values has scattering in proportion to the density of states, which in doped crystals missed measurements by more, nearly always falling short, and sometimes had the wrong sign.", "The highest power factor is sought among the dopings of 10¹⁷ to 10²¹ per cm³ that give the coefficient the carriers' own sign, and leave the Fermi level within 0.5 eV of the gap.", "Doping only moves the Fermi level in the static crystal's bands, which is crude at 10²¹ per cm³. Phonon drag and polarons are left out, and whether the crystal can be so doped or so heated isn't calculated.", "The remaining notes are on the crystal's structure and ground state.", "A real form can lie above another if it is made at high pressure or temperature. DFT can also misrank two forms, as r²SCAN puts rutile above anatase, and hcp Co above bcc.", "The gap in r²SCAN is typically 20 to 30% too narrow, by our tests."], "caution": "Some of these results are doubtful; see the notes after them.", "structure": {"cell": {"a": 8.804, "b": 5.241, "c": 5.024, "beta": 124.39}, "sites": [["Ba", "2a", 0, 0, 0], ["Be", "2a", 0.2711, 0, 0.7694], ["Si", "2a", 0.5198, 0, 0.5183], ["O", "2a", 0.3432, 0, 0.1457], ["O", "2a", 0.452, 0, 0.7595], ["O", "4b", 0.1458, 0.2491, 0.5878]], "relaxed_in": "r²SCAN", "starting_structure": "a calculated one from the Materials Project"}, "values": {"net_doping_per_cm3": [1e+18, 1e+19, 1e+20, 1e+21], "seebeck_coefficient_microvolt_per_K": {"300 K": [-403, -212, -68, null], "600 K": [-493, -297, -123, null], "900 K": [-546, -349, -165, null]}, "seebeck_coefficient_with_scattering_by_density_of_states_microvolt_per_K": {"300 K": [-354, -169, -42, null], "600 K": [-443, -250, -84, null], "900 K": [-494, -298, -118, null]}, "seebeck_coefficient_by_axis_microvolt_per_K": {"best conducting": {"300 K": [-404, -213, -69, null], "600 K": [-495, -299, -125, null], "900 K": [-549, -353, -169, null]}, "second": {"300 K": [-403, -212, -67, null], "600 K": [-492, -297, -122, null], "900 K": [-545, -348, -164, null]}, "third": {"300 K": [-403, -212, -67, null], "600 K": [-492, -296, -122, null], "900 K": [-544, -347, -162, null]}}, "conductivity_over_relaxation_time_1e18_per_ohm_m_s": {"300 K": [0.056, 0.56, 5.3, null], "600 K": [0.054, 0.54, 5.2, null], "900 K": [0.052, 0.52, 5.0, null]}, "conductivity_over_relaxation_time_by_axis_1e18_per_ohm_m_s": {"best conducting": {"300 K": [0.062, 0.62, 6.0, null], "600 K": [0.061, 0.6, 5.9, null], "900 K": [0.059, 0.59, 5.7, null]}, "second": {"300 K": [0.053, 0.53, 5.0, null], "600 K": [0.051, 0.51, 4.8, null], "900 K": [0.049, 0.48, 4.6, null]}, "third": {"300 K": [0.053, 0.53, 5.0, null], "600 K": [0.051, 0.51, 4.8, null], "900 K": [0.048, 0.48, 4.6, null]}}, "fermi_level_above_the_conduction_band_bottom_eV": {"300 K": [-0.06, 0.01, 0.15, null], "600 K": [-0.17, -0.04, 0.13, null], "900 K": [-0.3, -0.12, 0.11, null]}, "conductivity_mass_in_electron_masses": {"300 K": [0.5, 0.51, 0.53, null], "600 K": [0.52, 0.52, 0.54, null], "900 K": [0.54, 0.55, 0.57, null]}, "seebeck_mass_in_electron_masses": {"300 K": [0.5, 0.5, 0.5, null], "600 K": [0.5, 0.5, 0.5, null], "900 K": [0.5, 0.5, 0.51, null]}, "highest_power_factor_over_relaxation_time_1e10_W_per_m_K2_s": {"300 K": 2.9, "600 K": 7.9, "900 K": 14}, "doping_at_that_power_factor_per_cm3": {"300 K": 3e+19, "600 K": 8e+19, "900 K": 1e+20}, "seebeck_coefficient_at_that_power_factor_microvolt_per_K": {"300 K": -129, "600 K": -136, "900 K": -142}, "gap_of_these_bands_eV": 6.32}, "ground_state": {"method": "r²SCAN", "program": "dft", "energy_above_hull_meV_per_atom": 8, "magnetic_order": "none"}, "notes_on_the_results": {"notes": ["The bands are r²SCAN's, corrected by a fit to HSE06's own levels at 69 k-points. Near the edges the fit misses a point that is left out of it by about 1 meV, on average.", "The bands have a gap of 6.32 eV, against a gap of 5.22 eV in r²SCAN with spin–orbit coupling.", "Within 0.3 eV of their bottom, the conduction bands have minima at Γ (one valley).", "A null Seebeck coefficient at one doping is where the Fermi level would lie over 0.5 eV beyond the gap, which wasn't calculated.", "The remaining notes are on the crystal's structure and ground state.", "The crystal lies 8 meV per atom above another structure of this formula, one from our own calculations in space group P6_3."]}, "run_times": {"this_property": ["r²SCAN+SOC single point with band energies, 4 runs (7 atoms, 105 k-points): from 8 s (bands at 33 k-points) to 14 s (bands at 164 k-points) on 16 vCPUs (AMD EPYC), summing to 42 s.", "r²SCAN+SOC single point with band energies, 2 runs (7 atoms, 105 k-points): 11 s (bands at 7 k-points) and 13 s (bands at 9 k-points) on 4 vCPUs (AMD EPYC).", "Gaussian-process model of a hybrid's correction to the bands, 3 runs: 2 s each on 4 vCPUs (AMD EPYC), summing to 6 s.", "HSE06+SOC single point with band energies, 2 runs (7 atoms, 60 k-points, light settings): 36 s (bands at 20 k-points) and 41 s (bands at 28 k-points) on 16 vCPUs (AMD EPYC).", "BoltzTraP2, band interpolation and Boltzmann transport (7 atoms, 8 bands, 293 irreducible k-points): 10 s on 4 vCPUs (AMD EPYC).", "BoltzTraP2, band interpolation and search for valleys (7 atoms, 8 bands, 293 irreducible k-points): 5 s on 4 vCPUs (AMD EPYC).", "Together these used 35 vCPU-minutes."]}}